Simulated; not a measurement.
{"title": "Selective deposition: Mo(NtBu)₂(NMe₂)₂ [bis(tert-butylimido)bis(dimethylamido)molybdenum] on a layer of the inhibitor SiMe₃(NMe₂) [(dimethylamino)trimethylsilane] on amorphous Al₂O₃ with 7.2 OH per nm²", "layer": {"each_molecule_binds_by": "SiMe₃(NMe₂) + H* → SiC₃H₉* + C₂H₇N", "molecules_in_the_full_cell": 3, "molecules_per_nm2": 2.7, "note": "The layer is taken as given here, whether or not it would form and last at a process's temperature."}, "notation": "A star marks what is bound to the surface, and an inhibitor's group is written as its formula in square brackets.", "series": [{"series": "Selective deposition: Mo(NtBu)₂(NMe₂)₂ [bis(tert-butylimido)bis(dimethylamido)molybdenum] on a layer of SiMe₃(NMe₂) [(dimethylamino)trimethylsilane] on each surface", "what_changes": "the surface"}, {"series": "Selective deposition: each precursor on a layer of SiMe₃(NMe₂) [(dimethylamino)trimethylsilane] on amorphous Al₂O₃ with 7.2 OH per nm²", "what_changes": "the precursor"}, {"series": "Selective deposition: Mo(NtBu)₂(NMe₂)₂ [bis(tert-butylimido)bis(dimethylamido)molybdenum] on a layer of each inhibitor on amorphous Al₂O₃ with 7.2 OH per nm²", "what_changes": "the inhibitor"}], "method": {"slab": "The slab was cut from a glass that the learned potential PET-MAD-S 1.6 quenched from the melt, and that r²SCAN+rVV10 relaxed to zero stress. Its lower part is held, and carries three split water molecules. That potential placed the water, and annealed the slab, and r²SCAN+rVV10 then chose among several forms. Learned potentials proposed the layer's packing. For this record DFT relaxed all but the 52 held atoms of the slab's 147 (Al₃₆Si₃C₉H₃₈O₆₁), in a periodic cell of 10.36 by 10.70 Å at 90° (1.11 nm²) that is 35 Å high. Those atoms and that height are the full layer's.", "dft": "Plane-wave PAW DFT, with a cutoff of 540 eV (around which the plane waves fade out), the Γ point alone, Gaussian smearing of 0.01 eV and a dipole correction. Each gas is one molecule in a box, at the same cutoff. Structures were converged on r²SCAN+rVV10's own forces, to 0.05 eV/Å, or at worst 0.1, unless a doubt says otherwise, by our optimiser, in which a learned potential only chooses the next point. Each energy is then a single point with a search for lower electronic states, magnetic ones included. The values in HSE06-D3(BJ), optB88-vdW, rev-vdW-DF2 and ωB97M-V are such single points on r²SCAN+rVV10's structures, and not those methods' own minima or saddles.", "search": "The structures were proposed by the potential PET-MAD (PET-MAD-S 1.6, learned from r²SCAN without spin), with D3(BJ) added. For binding, the whole precursor was dropped on the layer from up to 30 starts, and the lowest were briefly annealed with the layer. A reaction's own start counts as bound too, unless the potential's way in to it has a hump that would hinder it. A lower start behind such a hump is noted, or listed as a reaction if it binds by over 1.8 eV. Each search's energies count from the lowest, in DFT, of a few forms of the layer alone, among them any lower one that it had itself made. These reactions were searched, unless a note says otherwise: the sort that is fastest on the clean face and up to two others, at the roomiest places that the layer leaves, and the likeliest of a few sorts of attack on the inhibitor. For each, the precursor was lowered into the layer from up to 30 starts, held with its bonds half made, and annealed. The lowest structures were climbed to saddles, or scanned along those bonds. Where the top was low, the precursor was also drawn back out by stages, to look for a higher point on its way in. DFT then converged the best path's top and its products, but didn't follow the path between them. A saddle has a negative curvature in DFT along the reacting bonds, and may have soft unstable motions besides. Where none was reached, the top is a structure that springs held, without the springs' energy, which can lie above or below the true saddle. Where the way in has a top too, the values are for the one whose free energy at 500 K is estimated to be higher, and each rate takes whichever is higher by its own method and temperature. A second learned potential also annealed some of the best structures, and its structure is used where DFT found that clearly lower. A lower pose or path, or another reaction altogether, may exist.", "warnings": "The optimiser's points go through the program's interface for dynamics, which can warn of a trajectory's energy whenever the search jumps to an unrelated structure. A real change of electronic state at a given structure shows against its single point, and is then listed as a doubt.", "states": "All of these are r²SCAN+rVV10's, unless a key names another method. An atom's number is its place in the cell, and a bonded neighbour is any atom within about 1.3 times the sum of the covalent radii, which at a saddle can be a mere contact. Energies count from the surface before the step, with any arriving gas far away. A slab's gap and edges are those of the whole thin slab at its k-points, surface states and underside included, so they aren't the material's own. The dipole is the whole cell's, and is positive where its positive end is on top. The room above a site is the mean distance to the inhibitors' nearest heavy atom from points 1.5, 3 and 4.5 Å above it, each counted up to 6 Å. Positions are those of the precursor and the atoms that hold it, with the vacuum along +z.", "rates": "Rates are by transition-state theory, from each named method's energies on r²SCAN+rVV10's structures, with a value for each temperature. The spread is the range of the methods' logarithms. rev-vdW-DF2 and optB88-vdW are close kin, so their agreement shows little. Gases are ideal, with their translation, rigid rotation, symmetry number and spin. Estimated vibrations come from a rule of ours, which turns a gas's rigid motions into soft vibrations and is fitted to calculated ones, so their prefactors are only typical ones. On 919 calculated states, most of them outside that fit, it misses the free energy's thermal part by 12% on average (about 13-fold in a rate at 280 °C), and by far more with bulky ligands, so it's shifted to match a like calculated state where there is one. For a bulky precursor that is bonded or reacting on an insulator's layer, that shift instead comes from fits of ours to how tightly its structure is held, made on about 4,000 calculated states. With each face left out in turn, they miss those states' thermal part by 5% on average (about threefold in a rate at 250 °C). They're less sure in the most crowded states, and at a top that is no saddle. Every site is taken to cover 0.2 nm², to match the calculated one, to ignore its neighbours and to trap each molecule that strikes it while it's empty. Desorption follows from that by detailed balance. “At once” marks a constant over kT/h, about 10¹³ s⁻¹, where this theory fails and no spread is given. A reaction's rate is how fast an unreacted site is converted for good, if that were its only reaction. A product can fall back until its by-product leaves, or until a further step uses it up, which is assumed to take a second. Only the time that a site spends unreacted is counted, so a rate can exceed that step's. The rate includes the wait for a molecule, so it can't exceed the collisions, and methods that all reach that limit may still differ on the barrier. Tunnelling, other conformers and a weakly bound molecule's free gliding are left out, so the spread isn't the whole error. These are single steps on an ideal face, and not rates of growth."}, "known_errors": ["This method's transition states missed our check against measurements: r²SCAN+rVV10 put 18 of 19, mostly of small molecules on silicon and metals, lower against the gas than experiments do, and was off by 0.38 eV on average (76% of their mean size, or 3.7 decades in a rate at 250 °C), and rev-vdW-DF2 by 0.30 eV (59%). A second check judged r²SCAN+rVV10's mean errors by pass marks that we fixed beforehand. Its measurements are mostly of small molecules, and its desorptions mostly of weakly bound ones, near 200 K. The 55 free-energy barriers to desorption from metals were 22% off, mostly too high, which passes, but is no better than guessing one value for all (rev-vdW-DF2 was 30% off, mostly too low, and misses). Without Au and Ag r²SCAN+rVV10's error is 32%, which would miss. The 31 on bare oxides and graphite were 18% off, which passes (rev-vdW-DF2 was 29% off, and misses). The 20 prefactors of desorption were 1.5 decades off, mostly too high, which only just passes, but is no better than guessing one value for all. The 16 free-energy barriers to a first reaction on metals were 26% off, mostly too low, which misses (rev-vdW-DF2 was 26% off, mostly too low, and misses). The 14 free-energy barriers to a layer's decomposition on metals were 51% off, mostly too high, which misses, and is no better than guessing one value for all (rev-vdW-DF2 was 50% off, and misses). The worst was four times too high, in a perfect layer that left its fragments no free site, and 3 more layers gave no value. The 10 chances that a precursor reacts at a collision were 4.2 decades off, too high in 8, which misses, and is no better than guessing one value for all (rev-vdW-DF2 was 4.0 decades off, too high in 8, and misses). About half of those references are our estimates from the dose that saturates a face, whereas the calculation is for its best site. The 12 chances that H₂ or CH₄ reacts at a collision with a metal were 1.6 decades off, too high in 12, which passes (rev-vdW-DF2 was 1.0 decades off, too high in 10, and passes). The 43 full layers' densities were 27% off, which misses. On metals the outcome was right for 42 of 43 molecules that react on heating, and 18 of 27 that leave whole, which misses. Another 5 of its slowest cases hadn't ended. No rate was checked for a precursor of Mo, Ru or Hf, on a native oxide, or for any precursor on a layer.", "The layer is one packing in a small periodic cell, on an ideal slab, and a missing molecule repeats in every cell. A real layer has a range of gaps, and boundaries and dirt, and can spread aside to make room. A co-reactant can also change it, as by hydrolysing a silane's remaining ligands. So these numbers don't say whether a real film grows. No barrier in a layer has been checked against a measurement.", "Forty cases on layers were searched again, from another seed and with twice the effort. In r²SCAN+rVV10, 76 bound states moved by 0.06 eV on average (5% of the binding), and three were lower by 0.2 to 0.9 eV. 126 reactions' tops moved by 0.15 eV (13% of their mean distance from the gas's level): 12 were lower by 0.2 to 1.3 eV, and 14 higher by 0.2 to 1.0. So the fastest rate at 250 °C moved over a hundredfold on 17 of 75 faces. Both searches share their potentials and their rules for sites, and can miss the same path.", "Outside the rates, energies are electronic ones, extrapolated to no smearing, with no zero-point, thermal or entropy terms and no spin–orbit coupling. They hold for this slab and coverage, and the slab's size wasn't varied for this case.", "These are calculated steps on ideal slabs, and no forecast of whether or where a film grows, even where the methods agree. A rule that we built on such steps called 22 of 50 published cases of selective deposition rightly (44%), where always saying “no selectivity” gets 25.", "The Al₂O₃ slab isn't in its lowest form. The values here count from the slab as it was prepared, unless they say otherwise."], "doubts": ["This is one patch of 1.1 nm² of one glass, whose sites differ from each other and from other patches'."], "on_the_full_layer": {"the_layer_alone": {"room_above_the_roomiest_site_Å": 3.3, "gap_eV": {"r²SCAN+rVV10": 4.08, "HSE06-D3(BJ)": 4.98}, "band_edges_from_the_vacuum_eV": {"r²SCAN+rVV10": {"highest_filled": -6.45, "lowest_empty": -2.37}, "HSE06-D3(BJ)": {"highest_filled": -7.12, "lowest_empty": -2.15}}, "dipole_e_Å": -0.4}, "binding": {"doubts": ["Some of these results are doubtful; see the notes after them."], "value": {"quantity": "adsorption energy of the whole precursor, which is negative where it binds", "eV": {"r²SCAN+rVV10": -0.89, "HSE06-D3(BJ)": -1.0, "optB88-vdW": -1.29, "rev-vdW-DF2": -0.81, "ωB97M-V": -1.05}, "agreement": "The slab's 5 methods with dispersion agree on the sign, and span 0.48 eV, or 54% of r²SCAN+rVV10's value."}, "held_by": "no bond or hydrogen bond, going by distances", "shortest_distances_Å": {"its H to the face's H": 1.92}, "height_of_its_Mo_above_the_undisturbed_layer's_highest_heavy_atom_Å": 1.9, "bader_charge_of_the_bound_molecule_e": 0.0, "notes_on_the_results": {"doubts": ["The bound precursor comes within 2.4 Å of its periodic image, so its energy includes that contact."]}}, "reactions": [{"sort": "exchange of its NMe₂ with the face's O–H", "equation": "O–H* + Mo(NtBu)₂(NMe₂)₂ → O–Mo(NtBu)₂(NMe₂)* + HNMe₂"}, {"sort": "an attack across the Si–O bond that anchors the inhibitor", "equation": "O–[C₃H₉Si]* + Mo(NtBu)₂(NMe₂)₂ → O–Mo(NtBu)₂(NMe₂)* + [C₃H₉Si]NMe₂"}], "not_searched": ["The clean face's reaction O–H* + Mo(NtBu)₂(NMe₂)₂ → O–Mo(NtBu)(NHtBu)(NMe₂)₂* wasn't searched here."], "rates": {"celsius": [150, 250, 350], "gas_pressure_Pa": 10, "log10_collisions_with_a_site_per_second": [4.2, 4.1, 4.1], "the_whole_molecule": {"vibrations": "estimated", "entropy_of_adsorption_J_per_mol_K_at_250_C_and_1_bar": -226, "desorption": {"log10_prefactor_per_second_at_250_C": 19.7, "arrhenius_activation_energy_eV_at_250_C": {"r²SCAN+rVV10": 0.77, "rev-vdW-DF2": 0.69, "optB88-vdW": 1.17, "HSE06-D3(BJ)": 0.89, "ωB97M-V": 0.93}, "log10_rate_constant_per_second": {"r²SCAN+rVV10": [10.5, 12.3, "at once"], "rev-vdW-DF2": [11.4, 13.0, "at once"], "optB88-vdW": [5.7, 8.4, 10.2], "HSE06-D3(BJ)": [9.1, 11.1, 12.5], "ωB97M-V": [8.6, 10.7, 12.1], "spread": [5.7, 4.6, null]}}, "log10_share_of_sites_taken_if_it_did_not_react": {"r²SCAN+rVV10": [-6.3, -8.2, -9.4], "rev-vdW-DF2": [-7.3, -8.9, -10.0], "optB88-vdW": [-1.6, -4.3, -6.1], "HSE06-D3(BJ)": [-4.9, -7.0, -8.4], "ωB97M-V": [-4.4, -6.6, -8.1], "spread": [5.7, 4.6, 3.9]}}, "reactions": [{"equation": "O–H* + Mo(NtBu)₂(NMe₂)₂ → O–Mo(NtBu)₂(NMe₂)* + HNMe₂"}, {"equation": "O–[C₃H₉Si]* + Mo(NtBu)₂(NMe₂)₂ → O–Mo(NtBu)₂(NMe₂)* + [C₃H₉Si]NMe₂, where the inhibitor's group is in square brackets", "vibrations": "estimated", "over_its_transition_state_from_the_bound_molecule": {"log10_prefactor_per_second_at_250_C": 8.8, "arrhenius_activation_energy_eV_at_250_C": {"r²SCAN+rVV10": 2.21, "rev-vdW-DF2": 2.35, "optB88-vdW": 2.32, "HSE06-D3(BJ)": 2.42, "ωB97M-V": 2.11}, "log10_rate_constant_per_second": {"r²SCAN+rVV10": [-17.5, -12.5, -9.1], "rev-vdW-DF2": [-19.2, -13.8, -10.2], "optB88-vdW": [-18.9, -13.6, -10.0], "HSE06-D3(BJ)": [-20.0, -14.5, -10.8], "ωB97M-V": [-16.3, -11.5, -8.2], "spread": [3.7, 3.0, 2.6]}}, "log10_reverse_rate_constant_per_second": {"r²SCAN+rVV10": [4.3, 6.3, 7.7], "rev-vdW-DF2": [4.8, 6.8, 8.1], "optB88-vdW": [4.1, 6.2, 7.6], "HSE06-D3(BJ)": [4.4, 6.4, 7.7], "ωB97M-V": [2.9, 5.2, 6.8], "spread": [1.9, 1.6, 1.3]}, "desorption_of_its_by_product": "at once", "log10_chance_that_a_colliding_molecule_reacts_before_it_leaves": {"r²SCAN+rVV10": [-28.0, -24.7, -22.5], "rev-vdW-DF2": [-30.6, -26.9, -24.3], "optB88-vdW": [-24.6, -22.0, -20.2], "HSE06-D3(BJ)": [-29.1, -25.7, -23.3], "ωB97M-V": [-24.8, -22.2, -20.4], "spread": [6.0, 4.9, 4.1]}, "log10_rate_per_site_per_second_if_it_were_the_only_reaction": {"r²SCAN+rVV10": [-23.8, -20.6, -18.4], "rev-vdW-DF2": [-26.4, -22.8, -20.2], "optB88-vdW": [-20.4, -17.9, -16.1], "HSE06-D3(BJ)": [-25.0, -21.6, -19.2], "ωB97M-V": [-20.7, -18.1, -16.3], "spread": [6.0, 4.9, 4.1]}}]}}, "on_the_layer_with_one_molecule_missing": {"the_layer_alone": {"room_above_the_roomiest_site_Å": 4.3, "gap_eV": {"r²SCAN+rVV10": 4.16, "HSE06-D3(BJ)": 5.06}, "band_edges_from_the_vacuum_eV": {"r²SCAN+rVV10": {"highest_filled": -6.48, "lowest_empty": -2.32}, "HSE06-D3(BJ)": {"highest_filled": -7.15, "lowest_empty": -2.1}}, "dipole_e_Å": -0.36}, "binding": {"doubts": ["Some of these results are doubtful; see the notes after them."], "value": {"quantity": "adsorption energy of the whole precursor, which is negative where it binds", "eV": {"r²SCAN+rVV10": -1.11, "HSE06-D3(BJ)": -1.22, "optB88-vdW": -1.51, "rev-vdW-DF2": -0.99, "ωB97M-V": -1.27}, "agreement": "The slab's 5 methods with dispersion agree on the sign, and span 0.52 eV, or 47% of r²SCAN+rVV10's value."}, "held_by": "hydrogen bonding of its N to the face's H", "shortest_distances_Å": {"its N to the face's H": 2.07}, "height_of_its_Mo_above_the_undisturbed_layer's_highest_heavy_atom_Å": 0.8, "bader_charge_of_the_bound_molecule_e": 0.03, "notes_on_the_results": {"doubts": ["The bound precursor comes within 2.6 Å of its periodic image, so its energy includes that contact."]}}, "reactions": [{"sort": "exchange of its NMe₂ with the face's O–H", "equation": "O–H* + Mo(NtBu)₂(NMe₂)₂ → O–Mo(NtBu)₂(NMe₂)* + HNMe₂"}, {"sort": "an attack across the Si–O bond that anchors the inhibitor", "equation": "O–[C₃H₉Si]* + Mo(NtBu)₂(NMe₂)₂ → O–Mo(NtBu)₂(NMe₂)* + [C₃H₉Si]NMe₂"}], "not_searched": ["The clean face's reaction O–H* + Mo(NtBu)₂(NMe₂)₂ → O–Mo(NtBu)(NHtBu)(NMe₂)₂* wasn't searched here."], "rates": {"celsius": [150, 250, 350], "gas_pressure_Pa": 10, "log10_collisions_with_a_site_per_second": [4.2, 4.1, 4.1], "the_whole_molecule": {"vibrations": "estimated", "entropy_of_adsorption_J_per_mol_K_at_250_C_and_1_bar": -226, "desorption": {"log10_prefactor_per_second_at_250_C": 19.7, "arrhenius_activation_energy_eV_at_250_C": {"r²SCAN+rVV10": 1.0, "rev-vdW-DF2": 0.87, "optB88-vdW": 1.39, "HSE06-D3(BJ)": 1.11, "ωB97M-V": 1.15}, "log10_rate_constant_per_second": {"r²SCAN+rVV10": [7.8, 10.1, 11.6], "rev-vdW-DF2": [9.3, 11.3, 12.6], "optB88-vdW": [3.1, 6.3, 8.4], "HSE06-D3(BJ)": [6.5, 9.0, 10.7], "ωB97M-V": [5.9, 8.6, 10.4], "spread": [6.2, 5.0, 4.2]}}, "log10_share_of_sites_taken_if_it_did_not_react": {"r²SCAN+rVV10": [-3.6, -6.0, -7.5], "rev-vdW-DF2": [-5.1, -7.2, -8.6], "optB88-vdW": [0.0, -2.2, -4.4], "HSE06-D3(BJ)": [-2.4, -4.9, -6.7], "ωB97M-V": [-1.8, -4.5, -6.3], "spread": [5.1, 5.0, 4.2]}}, "reactions": [{"equation": "O–H* + Mo(NtBu)₂(NMe₂)₂ → O–Mo(NtBu)₂(NMe₂)* + HNMe₂"}, {"equation": "O–[C₃H₉Si]* + Mo(NtBu)₂(NMe₂)₂ → O–Mo(NtBu)₂(NMe₂)* + [C₃H₉Si]NMe₂, where the inhibitor's group is in square brackets", "vibrations": "estimated", "over_its_transition_state_from_the_bound_molecule": {"log10_prefactor_per_second_at_250_C": 7.8, "log10_rate_constant_per_second": {"r²SCAN+rVV10": [-12.0, -8.2, -5.6], "rev-vdW-DF2": [-12.8, -8.8, -6.2], "optB88-vdW": [-13.2, -9.2, -6.4], "HSE06-D3(BJ)": [-13.4, -9.3, -6.6], "ωB97M-V": [-10.3, -6.9, -4.5], "spread": [3.1, 2.4, 2.1]}}, "log10_rate_per_site_per_second_if_it_were_the_only_reaction": {"r²SCAN+rVV10": [-15.6, -14.2, -13.2], "rev-vdW-DF2": [-17.9, -16.0, -14.7], "optB88-vdW": [-13.2, -11.3, -10.8], "HSE06-D3(BJ)": [-15.7, -14.3, -13.2], "ωB97M-V": [-12.1, -11.3, -10.8], "spread": [5.8, 4.7, 3.9]}}]}}, "run_times": ["annealing of the layer with the learned potential PET-MAD and D3(BJ), 2 runs (135 to 147 atoms): 353 to 649 s each on 16 vCPUs (AMD EPYC, Intel Xeon).", "search for the precursor's poses on the layer with the learned potential PET-MAD and D3(BJ), 2 runs (182 to 194 atoms): 1,036 to 1,089 s each on 16 vCPUs (AMD EPYC).", "search for the precursor's reaction in the layer with the learned potential PET-MAD and D3(BJ), 4 runs (182 to 194 atoms): 3,130 to 4,355 s each on 16 vCPUs (AMD EPYC).", "r²SCAN+rVV10 relaxation of a molecule in the DFT code, with the learned potential PET-MAD choosing the steps (47 atoms): 57 s on 16 vCPUs (AMD EPYC).", "r²SCAN+rVV10 single point of a molecule in the DFT code, with a search for lower electronic states (47 atoms): 56 s on 16 vCPUs (AMD EPYC).", "r²SCAN+rVV10 relaxation, with the learned potential PET-MAD choosing the steps, 21 runs (135 to 194 atoms): 26 to 563 s each on 16 vCPUs (AMD EPYC, Intel Xeon).", "anneals by molecular dynamics, and relaxations with a learned potential, and not DFT, 6 runs (182 to 194 atoms): 63 to 202 s each on one shared H100.", "r²SCAN+rVV10 single point, with a search for lower electronic states, 16 runs (135 to 194 atoms): 59 to 195 s each on 16 vCPUs (AMD EPYC).", "r²SCAN+rVV10 search for a saddle in the DFT code, with the learned potential PET-MAD choosing the steps, 7 runs (182 to 194 atoms): 232 to 1,355 s each on 16 vCPUs (AMD EPYC, Intel Xeon).", "r²SCAN+rVV10 relaxation of a molecule in the DFT code, with the learned potential PET-MAD choosing the steps, 3 runs (10 to 22 atoms): 20 to 320 s each on 8 vCPUs (AMD EPYC, Intel Xeon).", "r²SCAN+rVV10 single point of a molecule in the DFT code, with a search for lower electronic states, 3 runs (10 to 22 atoms): 21 to 210 s each on 8 vCPUs (AMD EPYC, Intel Xeon).", "rev-vdW-DF2 single point, with a search for lower electronic states, 2 runs (135 to 147 atoms): 46 to 57 s each on 16 vCPUs (AMD EPYC).", "optB88-vdW single point, with a search for lower electronic states, 2 runs (135 to 147 atoms): 38 to 39 s each on 16 vCPUs (AMD EPYC).", "HSE06-D3(BJ) single point, with a search for lower electronic states (147 atoms): 15 s on one H100.", "ωB97M-V single point, with a search for lower electronic states (147 atoms): 30 s on one H100.", "rev-vdW-DF2 single point of a molecule in the DFT code, with a search for lower electronic states (47 atoms): 29 s on 16 vCPUs (AMD EPYC).", "optB88-vdW single point of a molecule in the DFT code, with a search for lower electronic states (47 atoms): 32 s on 16 vCPUs (AMD EPYC).", "HSE06-D3(BJ) single point of a molecule in the DFT code, with a search for lower electronic states (47 atoms): 15 s on one H200.", "ωB97M-V single point of a molecule in the DFT code, with a search for lower electronic states (47 atoms): 24 s on one H200.", "rev-vdW-DF2 single point of a molecule in the DFT code, with a search for lower electronic states, 3 runs (10 to 22 atoms): 14 to 87 s each on 8 vCPUs (AMD EPYC, Intel Xeon).", "optB88-vdW single point of a molecule in the DFT code, with a search for lower electronic states, 3 runs (10 to 22 atoms): 15 to 93 s each on 8 vCPUs (AMD EPYC, Intel Xeon).", "HSE06-D3(BJ) single point of a molecule in the DFT code, with a search for lower electronic states (10 atoms): 18 s on 8 vCPUs (AMD EPYC).", "ωB97M-V single point of a molecule in the DFT code, with a search for lower electronic states (10 atoms): 42 s on 8 vCPUs (AMD EPYC).", "HSE06-D3(BJ) single point of a molecule in the DFT code, with a search for lower electronic states (22 atoms): 11 s on one H100.", "ωB97M-V single point of a molecule in the DFT code, with a search for lower electronic states, 2 runs (22 atoms): 15 to 19 s each on one H100.", "rev-vdW-DF2 single points on 7 structures in the DFT code, with a search for lower electronic states, 2 runs (182 to 194 atoms): 408 to 419 s each on 16 vCPUs (AMD EPYC).", "optB88-vdW single points on 7 structures in the DFT code, with a search for lower electronic states, 2 runs (182 to 194 atoms): 776 to 987 s each on 16 vCPUs (Intel Xeon).", "HSE06-D3(BJ) single points on 7 structures in the DFT code, with a search for lower electronic states, 2 runs (182 to 194 atoms): 108 to 131 s each on one H100.", "ωB97M-V single points on 7 structures in the DFT code, with a search for lower electronic states (194 atoms): 254 s on one H100.", "HSE06-D3(BJ) single point, with a search for lower electronic states (135 atoms): 18 s on one H200.", "ωB97M-V single point, with a search for lower electronic states (135 atoms): 23 s on one H200.", "HSE06-D3(BJ) single point of a molecule in the DFT code, with a search for lower electronic states (22 atoms): 49 s on 16 vCPUs (Intel Xeon).", "ωB97M-V single points on 7 structures in the DFT code, with a search for lower electronic states (182 atoms): 7,568 s on 16 vCPUs (AMD EPYC)."]}